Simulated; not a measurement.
{"formula": "SrCaLaSbO6", "space_group": "P-1", "property": "Bader charges", "method": {"name": "r²SCAN, with Bader's analysis of the density", "program": "our DFT code", "known_error": "In our tests on over 100 crystals, our DFT code's and VASP's mean charges of an element differed by 0.01 e in the median, and by about 0.3 e at most, in perchlorates, where our DFT code's match a calculation with all the electrons."}, "notes": ["A Bader charge is not an oxidation state: in a salt it's usually smaller, and in an alloy it also counts how the atoms share the space.", "Our own script averages the atoms' charges, and gives any maximum of the density on a bond between two like atoms of a non-metal or metalloid to those atoms.", "The values leave out spin–orbit coupling.", "The remaining notes are on the crystal's structure and ground state.", "The gap in r²SCAN is typically 20 to 30% too narrow, by our tests."], "caution": "The crystal's structure or ground state is in some doubt; see the notes after the results.", "structure": {"cell": {"a": 5.789, "b": 6.016, "c": 8.366, "alpha": 90.12, "beta": 89.65, "gamma": 89.99}, "sites": [["Sr", "2i", 0.0116, 0.5503, 0.2461], ["Ca", "2i", 0.4845, 0.0462, 0.2543], ["La", "1a", 0, 0, 0], ["La", "1h", 0.5, 0.5, 0.5], ["Sb", "1b", 0, 0, 0.5], ["Sb", "1e", 0.5, 0.5, 0], ["O", "2i", 0.1224, 0.0399, 0.7233], ["O", "2i", 0.1756, 0.2714, 0.4357], ["O", "2i", 0.2151, 0.3245, 0.0387], ["O", "2i", 0.2772, 0.82, 0.4403], ["O", "2i", 0.3333, 0.7796, 0.0706], ["O", "2i", 0.4049, 0.5667, 0.7753]], "relaxed_in": "r²SCAN", "starting_structure": "a calculated one from the Materials Project"}, "values": {"mean_charges_e": {"Sr": 1.61, "Ca": 1.61, "La": 2.12, "Sb": 3.03, "O": -1.39}, "mean_basin_volumes_Å3": {"Sr": 16.4, "Ca": 12.7, "La": 18.2, "Sb": 9.0, "O": 14.9}}, "ground_state": {"method": "r²SCAN", "program": "our DFT code", "energy_above_hull_meV_per_atom": 51, "magnetic_order": "none"}, "notes_on_the_results": {"notes": ["The remaining notes are on the crystal's structure and ground state.", "Learned potentials relaxed some other structures of this formula and put them higher, and DFT didn't calculate them, so one may still be lower."]}, "run_times": {"this_property": ["Our DFT code, r²SCAN single point with Bader charges (20 atoms, 140 k-points): 20 s on 16 vCPUs (AMD EPYC)."]}}